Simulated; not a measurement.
{"title": "Self-diffusion of Ni in Ni₂Si, by Ni vacancies", "series": ["Guests in Ni₂Si, on the Ni site"], "method": "Plane-wave PAW DFT in our DFT code, in a neutral periodic cell of the ideal crystal, of fixed size, at 0 K, with no zero-point energy or spin–orbit coupling. The learned potential PET-OMat-S 1.0 proposed starting structures, and gives none of the values. r²SCAN relaxed them with quicker settings: a 2×2×2 k-mesh, a smearing of 0.2 eV, coarser grids, larger cores for a host's late metals, and plane waves that fade out around 390 eV. r²SCAN's energies are single points at those structures, on a 7×7×6 mesh (interpolated from a coarser one) with that cutoff at 510 eV and a search for lower electronic and magnetic states, and are extrapolated from a smearing of 0.1 eV to none. PBEsol, RPBE and optB86b-vdW gave single points on the coarse mesh, with spin only where r²SCAN has moments and with those structures stretched to each one's own lattice, and take r²SCAN's correction for the mesh.", "search": "The potential found 45 forms and tried 92 paths between them. r²SCAN then made 42 relaxations, screened the saddles that could matter by single points, and made 23 climbing-image elastic bands, from bent starts. No saddle's vibrations were calculated. The search allows one vacancy, within 4.6 Å of the guest, and at most one host atom on a wrong site, so it leaves out clusters of vacancies. This is diffusion through the perfect lattice, while in a real film grain boundaries are often much faster.", "definitions": "The guest is one marked atom of the host's. The migration barrier is the highest saddle of the lowest path found on which the guest can travel without end, over the defect's lowest form. The activation energy also has the cost of making the vacancy. A removed host atom goes to a reservoir at either of two limits. Each is where the host meets that pure element (face-centred cubic Ni, whose atoms' moments, in μB, are 0.7 in r²SCAN, 0.6 in PBEsol, 0.7 in RPBE and 0.6 in optB86b-vdW; diamond-cubic Si) or, if that comes first, where the other element's vacancies cost nothing. Each method has its own limits, which are named as in r²SCAN. These are outer bounds, which ignore antisites, the host's other compounds and any that the guest would form. A relaxation volume is by how much the defect would swell the crystal at a fixed shape (which the bulk modulus also assumes), and directions are on the conventional cell's three axes.", "known_errors": "Against measurements, the main method's activation energies with equilibrium vacancies, taken at a pure element's chemical potential or midway between the two and not at these records' narrower limits, were 51% off on average (2.25 eV, and at worst 101% too high, for Mo in MoSi₂) for 10 cases in TiC, ZrC, NbC, NiAl, MoSi₂, TiSi₂, CoSi₂ and TiN, and 9 were too high. That misses our mark for the values. The other functionals erred alike. The cell's size and the search's limits explain a part. The rest, which wasn't tested, is probably that real samples are off stoichiometry, and diffuse by clusters of defects or along boundaries. So diffusion in a real film may be many decades faster. The barrier wasn't checked apart from the other terms. In tests, a final mesh 1.6 times as dense moved 9 barriers by 0.01 eV on average (0.4% of their size, and 0.03 eV at most), and 21 vacancies' formation energies by 0.03 eV on average (1.4% of their size, and 0.13 eV at most). Cells of twice the size moved 14 barriers by 0.09 eV on average (3.0% of their size, and 0.39 eV at most), and 12 vacancies' formation energies by 0.07 eV on average (2.3% of their size, and 0.29 eV at most). VASP in our DFT code's place moved 7 barriers by 0.01 eV on average (0.3% of their size, and 0.02 eV at most), and 4 vacancies' formation energies by 0.01 eV on average (0.3% of their size, and 0.02 eV at most). The search can miss a lower path or form. Of 53 routes that a test searched again, twice as hard and with other potentials, 4 ended with a saddle or a resting form over 0.1 eV lower, and 2 with one that much higher, by up to 23% of the barrier. ", "host": {"name": "Ni₂Si", "structure": "Co₂Si type", "space_group": "Pnma (62)", "r²SCAN lattice constants, Å": [4.93, 3.698, 7.01], "r²SCAN bulk modulus, GPa": 219, "supercell": "96 sites, at least 10.19 Å from their images", "formation energy, eV per atom": {"r²SCAN": -0.53, "PBEsol": -0.62, "RPBE": -0.51, "optB86b-vdW": -0.54}, "r²SCAN mean Bader charges, e": {"Ni": -0.28, "Si": 0.56}, "r²SCAN chemical potentials, in eV from the pure elements'": {"Ni-rich": {"Ni": 0.0, "Si": -1.58}, "Si-rich": {"Ni": -0.79, "Si": 0.0}}}, "values": {"migration barrier, eV": {"r²SCAN": 1.13, "PBEsol": 1.1, "RPBE": 0.99, "optB86b-vdW": 1.06}, "vacancy's formation energy, eV": {"against pure Ni": {"r²SCAN": 1.15, "PBEsol": 1.26, "RPBE": 1.13, "optB86b-vdW": 1.16}, "Ni-rich": {"r²SCAN": 1.15, "PBEsol": 1.26, "RPBE": 1.13, "optB86b-vdW": 1.16}, "Si-rich": {"r²SCAN": 0.36, "PBEsol": 0.32, "RPBE": 0.36, "optB86b-vdW": 0.36}}, "activation energy with equilibrium vacancies, eV": {"Ni-rich": {"r²SCAN": 2.28, "PBEsol": 2.36, "RPBE": 2.12, "optB86b-vdW": 2.22}, "Si-rich": {"r²SCAN": 1.49, "PBEsol": 1.42, "RPBE": 1.35, "optB86b-vdW": 1.42}}, "directions": "That barrier is for travel within the (1 0 0) plane or any equivalent. A vacancy that goes further than 4.6 Å from the guest wasn't tried, and might open more directions at that barrier.", "migration barrier in all three dimensions (an upper bound), eV": {"r²SCAN": 1.4, "PBEsol": 1.47, "RPBE": 1.24, "optB86b-vdW": 1.32}, "agreement": "r²SCAN, PBEsol, RPBE and optB86b-vdW put the migration barrier from 0.99 to 1.13 eV, a spread of 12% of r²SCAN's value."}, "rates": {"about": "Each is log₁₀ of a rate in s⁻¹, as ν exp(−E/kT) with that functional's energy. ν is 4.1 THz, the frequency in a sine-shaped well of the limiting hop's r²SCAN height, length and mass. That leaves out the entropy and the number of equivalent hops, which can add two or more decades, and an error of 0.1 eV is 0.75 decades at 400 °C.", "one vacancy's passages over the highest saddle": {"100 °C": {"r²SCAN": -2.6, "PBEsol": -2.3, "RPBE": -0.8, "optB86b-vdW": -1.7}, "400 °C": {"r²SCAN": 4.2, "PBEsol": 4.4, "RPBE": 5.2, "optB86b-vdW": 4.7}, "800 °C": {"r²SCAN": 7.3, "PBEsol": 7.4, "RPBE": 8.0, "optB86b-vdW": 7.6}}}, "the lowest form, in r²SCAN": {"form": "The guest is on a site of Ni, 0.03 Å from its centre. Empty site: Ni (4.0 Å from the guest).", "guest's nearest atoms' distances, Å": {"Si": [2.29, 2.3, 2.3, 2.33, 2.65], "Ni": [2.52, 2.54, 2.55, 2.6, 2.63, 2.66, 2.69, 2.73]}, "guest's Bader charge, e": -0.35, "guest's Bader volume, Å³": 11.0, "guest's moment, μB": 0.0, "relaxation volume, Å³": -4.5, "atoms around the guest (x y z from it, Å)": "Si 0.57 1.87 -1.19; Si 0.16 0.02 2.30; Si -2.27 0.01 0.39; Si 0.58 -1.84 -1.31; Ni 1.38 -1.84 1.04; Ni 1.40 1.85 1.05; Ni -0.66 0.01 -2.46; Ni 1.79 0.02 -1.88; Ni -1.67 -1.84 -0.85; Si 2.62 0.00 0.39; Ni -1.70 1.88 -0.81; Ni -1.07 -1.84 1.64; Ni -1.06 1.89 1.66"}, "the highest saddle, in r²SCAN": {"on a hop in which": "an atom of Ni moves 2.35 Å", "that atom's nearest atoms' distances, Å": {"Si": [2.19, 2.19, 2.24], "Ni": [2.39, 2.4, 2.47, 2.7]}, "guest's nearest atoms' distances, Å": {"Si": [2.32, 2.33, 2.39, 2.52, 2.55], "Ni": [2.53, 2.54, 2.56, 2.56, 2.57, 2.58, 2.65, 2.69]}, "guest's Bader charge, e": -0.19, "guest's Bader volume, Å³": 10.7, "guest's moment, μB": 0.0, "relaxation volume, Å³": -1.6, "atoms around the guest (x y z from it, Å)": "Si -1.23 1.85 -0.65; Si -1.15 -1.93 -0.61; Si 0.83 -0.01 -2.24; Si 1.22 -1.79 1.28; Ni 1.36 -1.88 -1.01; Ni 2.46 0.03 0.60; Si 1.23 1.86 1.24; Ni 1.39 1.87 -1.05; Ni -2.49 0.08 0.61; Ni 0.63 0.04 2.49; Ni -1.83 -0.04 -1.82; Ni -1.17 -1.71 1.65; Ni -1.04 1.86 1.64; Si -1.66 0.06 2.91; Ni -0.42 -1.86 -2.86; Ni -0.43 1.83 -2.91"}, "path": {"about": "Energies here are r²SCAN's with the quicker settings, over form A, which is the lowest with the final ones. These hops can be repeated without end, and each round advances the guest by 3.7 Å along [0 1 0] on average.", "forms": {"A": {"energy, eV": 0.0, "form": "The guest is on a site of Ni, 0.03 Å from its centre. Empty site: Ni (4.0 Å from the guest)."}, "B": {"energy, eV": 0.02, "form": "The guest is on a site of Ni, 0.05 Å from its centre. Empty site: Ni (2.5 Å from the guest)."}, "C": {"energy, eV": 0.0, "form": "The guest is on a site of Ni, 0.17 Å from its centre. Empty site: Ni (2.4 Å from the guest)."}, "D": {"energy, eV": 0.02, "form": "The guest is on a site of Ni, 0.01 Å from its centre. Empty site: Ni (4.5 Å from the guest)."}, "E": {"energy, eV": 0.0, "form": "The guest is on a site of Ni, 0.02 Å from its centre. Empty site: Ni (4.5 Å from the guest)."}, "F": {"energy, eV": 0.02, "form": "The guest is on a site of Ni, 0.02 Å from its centre. Empty site: Ni (3.7 Å from the guest)."}, "G": {"energy, eV": 0.0, "form": "The guest is on a site of Ni, 0.01 Å from its centre. Empty site: Ni (2.5 Å from the guest)."}, "H": {"energy, eV": 0.02, "form": "The guest is on a site of Ni, 0.04 Å from its centre. Empty site: Ni (2.5 Å from the guest)."}, "I": {"energy, eV": 0.0, "form": "The guest is on a site of Ni, 0.06 Å from its centre. Empty site: Ni (4.0 Å from the guest)."}, "J": {"energy, eV": 0.02, "form": "The guest is on a site of Ni, 0.03 Å from its centre. Empty site: Ni (4.6 Å from the guest)."}}, "hops": [{"from": "A", "to": "B", "in which": "an atom of Ni moves 2.51 Å", "top, eV": 0.95}, {"from": "B", "to": "C", "in which": "the guest moves 2.35 Å", "top, eV": 1.13}, {"from": "C", "to": "D", "in which": "an atom of Ni moves 2.51 Å", "top, eV": 0.95}, {"from": "D", "to": "E", "in which": "an atom of Ni moves 2.51 Å", "top, eV": 0.95}, {"from": "E", "to": "F", "in which": "an atom of Ni moves 2.35 Å", "top, eV": 1.13}, {"from": "F", "to": "G", "in which": "an atom of Ni moves 2.51 Å", "top, eV": 0.95}, {"from": "G", "to": "H", "in which": "the guest moves 2.51 Å", "top, eV": 0.95}, {"from": "H", "to": "I", "in which": "an atom of Ni moves 2.35 Å", "top, eV": 1.13}, {"from": "I", "to": "J", "in which": "an atom of Ni moves 2.51 Å", "top, eV": 0.95}, {"from": "J", "to": "I", "in which": "an atom of Ni moves 2.51 Å", "top, eV": 0.95}, {"from": "I", "to": "H", "in which": "an atom of Ni moves 2.35 Å", "top, eV": 1.13}, {"from": "H", "to": "G", "in which": "the guest moves 2.51 Å", "top, eV": 0.95}, {"from": "G", "to": "F", "in which": "an atom of Ni moves 2.51 Å", "top, eV": 0.95}, {"from": "F", "to": "E", "in which": "an atom of Ni moves 2.35 Å", "top, eV": 1.13}, {"from": "E", "to": "D", "in which": "an atom of Ni moves 2.51 Å", "top, eV": 0.95}, {"from": "D", "to": "C", "in which": "an atom of Ni moves 2.51 Å", "top, eV": 0.95}, {"from": "C", "to": "B", "in which": "the guest moves 2.35 Å", "top, eV": 1.13}, {"from": "B", "to": "A", "in which": "an atom of Ni moves 2.51 Å", "top, eV": 0.95}]}, "run_times": ["r²SCAN relaxation of the perfect supercell, in our DFT code (96 atoms): 31 s on 16 vCPUs (AMD EPYC).", "r²SCAN single points at the full cutoff, on the fine mesh with a search for lower electronic states, and on the coarse mesh, in our DFT code, 12 runs (95 to 96 atoms): 29 to 46 s each on one H100.", "single points in PBEsol, RPBE, optB86b-vdW, in our DFT code, 3 runs (95 to 96 atoms): 11 to 36 s each on one H100.", "relaxations of a reference crystal or molecule in each functional, in our DFT code, 6 runs (1 to 12 atoms): 6 to 52 s each on 8 vCPUs (AMD EPYC).", "a search for forms and paths with the learned potential PET-OMat-S 1.0, which only proposes structures (95 atoms): 348 s on 8 vCPUs (AMD EPYC).", "a stretch of the search for the lowest path, which is many r²SCAN relaxations and elastic bands, in our DFT code (95 atoms): 246 s on one H100.", "a search for single sites' forms with the learned potential PET-OMat-S 1.0, which only proposes structures (95 atoms): 501 s on 4 vCPUs (AMD EPYC).", "r²SCAN relaxations of one site, in our DFT code (95 atoms): 171 s on 8 vCPUs (AMD EPYC)."]}